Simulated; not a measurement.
{"formula": "Li3CeSb2", "space_group": "P-3m1", "property": "effective masses", "method": {"name": "r²SCAN without spin–orbit coupling or phonons, as the bare bands' conductivity masses, averaged over each edge's carriers at 300 K", "program": "The DFT code and BoltzTraP2 26.3.1"}, "notes": ["A carrier's mass is the harmonic mean over directions.", "The distance to the next band is the least at one k-point, among the states within 0.1 eV of the edge.", "The masses are averaged over magnetic domains.", "Spin–orbit coupling on its heavy atoms can change the masses markedly.", "The moments are held in their order, which a real crystal may have lost at 300 K. Another order, even of nearly the same energy, can halve or double a heavy mass.", "Values are capped at 50 mₑ. A heavier mass is only rough, and the interpolation's noise can make it far too light.", "The remaining notes are on the crystal's structure and ground state.", "r²SCAN leaves the 4f electron of trivalent Ce at the Fermi level, which can make an insulator a metal. A partly filled 4f shell has several states in r²SCAN, and a calculation can end in one that is up to 0.1 eV per atom above the lowest.", "In our tests on intermetallic compounds and pnictides of trivalent Ce, HSE06 narrowed the gap in over a third, and widened it in most others. So the gap in r²SCAN can be too wide as well as too narrow.", "r²SCAN can choose the wrong magnetic order, or give one to a crystal that really has none."], "caution": "Some of these results are doubtful; see the notes after them.", "values": {"electron_mass_mₑ": 0.41, "electron_masses_by_direction_mₑ": {"in the ab plane": 0.38, "along c": 0.49}, "electron_density_of_states_mass_mₑ": 0.9, "effective_density_of_conduction_states_at_300_K_per_cm3": 2.1e+19, "distance_to_the_next_conduction_band_of_its_spin_eV": 0.0, "hole_mass_mₑ": "over 50", "hole_masses_by_direction_mₑ": {"in the ab plane": "over 50", "along c": "over 50"}, "hole_density_of_states_mass_mₑ": 25, "effective_density_of_valence_states_at_300_K_per_cm3": 3.1e+21, "distance_to_the_next_valence_band_of_its_spin_eV": 0.01}, "structure": {"cell": {"a": 4.619, "c": 7.419}, "sites": [["Li", "1a", 0, 0, 0], ["Li", "2d", "1/3", "2/3", 0.1426], ["Ce", "1b", 0, 0, 0.5], ["Sb", "2d", "1/3", "2/3", 0.7562]], "relaxed_in": "r²SCAN", "starting_structure": "a calculated one from the Materials Project"}, "ground_state": {"method": "r²SCAN", "program": "dft", "energy_above_hull_meV_per_atom": 0, "magnetic_order": "antiferromagnetic"}, "notes_on_the_results": {"notes": ["Holes: 74 mₑ in the ab plane and 110 along c, with a harmonic mean of 83. Their density-of-states mass, with all bands and valleys, is 24.8 mₑ. At the edge's own wavevector, the next band of its spin lies 1.16 eV lower. Among the states within 0.1 eV of the edge, that vertical distance falls to about 0.01 eV.", "The conduction band may be cerium's 4f, which r²SCAN misplaces.", "The magnetic cell is twice as large as the crystal's primitive cell. That folds the bands, so the next band can be the same one, brought from another wavevector."], "on_the_method": {"known_error": "We have no test on magnets or on bands as narrow as its holes', whose masses depend strongly on the functional, and whose real carriers often hop as small polarons."}}, "run_times": {"this_property": ["r²SCAN single point with band energies, 6 runs (12 atoms, 160 k-points, spin-polarised): from 28 s (bands at 60 k-points) to 62 s (bands at 261 k-points) on 16 vCPUs (AMD EPYC), summing to 4.8 min.", "BoltzTraP2, band interpolation and Boltzmann transport (12 atoms, 18 bands, 827 irreducible k-points): 32 s on 4 vCPUs (Intel Xeon).", "Together these used 79 vCPU-minutes."]}}